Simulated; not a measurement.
{"formula": "Lu2O3", "space_group": "Ia-3", "property": "the elastic constants, and the bulk, shear and Young's moduli", "method": {"name": "small strains, starting from the crystal as relaxed in r²SCAN+D4", "program": "our DFT code", "run_in": "r²SCAN+D4", "as_run": ["Our DFT code strained the relaxed crystal, in r²SCAN+D4."], "in_general": "The cell is strained slightly along each independent direction, its atoms are relaxed, and the elastic constants are read from the stresses, in the ground state's own method and magnetic order. The moduli are Hill's means for a dense polycrystal at 0 K. They say how a perfect crystal gives at first, and nothing of when it yields or breaks. Our DFT code, VASP or ABINIT gives the forces and stresses, and our own scripts fit the constants to them. Outside our DFT code they also relax the atoms, and they correct VASP's stress for its cutoff."}, "notes": ["Our DFT code strained the relaxed crystal, in r²SCAN+D4."], "structure": {"cell": {"a": 10.338}, "sites": [["Lu", "8a", 0, 0, 0], ["Lu", "24d", 0.2831, 0, 0.25], ["O", "48e", 0.0974, 0.1418, 0.6298]], "relaxed_in": "r²SCAN+D4", "starting_structure": "a published one from the Crystallography Open Database, whose coordinates are uncertain"}, "values": {"bulk_modulus_in_GPa": 165, "shear_modulus_in_GPa": 75, "Young's_modulus_in_GPa": 196}, "notes_on_the_results": {"notes": ["Elastic constants in GPa (atoms relaxed under strains of about 1%): C₁₁ = 250, C₁₂ = 123, C₄₄ = 84.0.", "A polycrystal, by Hill's mean: bulk modulus 165 GPa, shear modulus 75.2 GPa, Young's modulus 196 GPa, Poisson's ratio 0.30.", "A scan of these strained cells with the program dftd4 found no sharp step in D4."]}, "run_times": {"this_calculation": ["Our DFT code, r²SCAN+D4 relaxation in a fixed cell for the elastic constants, 3 runs (40 atoms, 32 k-points): from 12 s (2 steps) to 63 s (4 steps) on 16 vCPUs, summing to 2.1 min.", "dftd4, D4 dispersion coefficients under strain (40 atoms): 1 s on 4 vCPUs (Intel Xeon).", "Together these used 34 vCPU-minutes."]}}